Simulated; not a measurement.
{"formula": "PbTe", "space_group": "Fm-3m", "property": "point defect", "of": {"defect": "Pb vacancy"}, "method": {"name": "r²SCAN+rVV10 supercell at one k-point, searched from several starting structures in PBEsol, corrected for its size, and set against HSE06's band edges", "program": "VASP 6.6.1, with our DFT code for the band edges and the permittivity, and pydefect 0.10.1 for the correction", "known_error": "This sort of defect wasn't checked systematically, but donors' levels deeper than 0.1 eV were 0.4 eV from measured ones on average, and anion vacancies' 0.6 eV; formation energies were 0.5 eV off for Schottky and Frenkel pairs, nearly all in halides, and a like calculation of neutral oxygen vacancies was 0.8 eV off."}, "notes": ["Charges from +4 to −2 were calculated, in a supercell of 54 atoms whose images lie 13.8 Å apart. There, at one mean-value k-point, away from Γ, VASP relaxed 26 defect structures with PBEsol, and then, with r²SCAN+rVV10, the best at each charge that the defect held. A relaxation stops, often at its first step in the second functional, once it is predicted to gain under 4 meV more in the first or 8 meV in the second, and that gain is counted. One that runs out of steps may have up to 50 meV left. The size correction (after Kumagai and Oba) uses a static permittivity of over 200.", "The remaining notes are on the crystal's structure and ground state.", "The ground state's two gaps alone don't show whether spin–orbit coupling has inverted the bands.", "Without spin–orbit coupling, the gap in r²SCAN+rVV10 of a compound of Pb, Bi or Po can be far wider than the real one, as it is in PbTe and Bi₂Te₃.", "With spin–orbit coupling a gap in r²SCAN+rVV10 is usually too narrow, unless the bands are inverted, so it needn't be nearer the real one than the gap without."], "caution": "Some of these results are doubtful; see the notes after them.", "structure": {"cell": {"a": 6.491}, "sites": [["Pb", "4a", 0, 0, 0], ["Te", "4b", 0.5, 0.5, 0.5]], "relaxed_in": "r²SCAN+rVV10", "starting_structure": "a calculated one from the Materials Project"}, "values": {"host_band_gap_eV": 1.15, "stable_charges": [2, -2], "further_charges_may_be_stable": true, "transition_levels": [{"charges": "+2/-2", "above_valence_band_eV": 0.08, "below_conduction_band_eV": 1.07}], "formation_energy_with_fermi_level_at_valence_band_top_eV": {"+4": 1.39, "+3": 1.12, "+2": 0.89, "+1": 1.48, "-2": 1.22}, "formation_energy_with_fermi_level_in_mid_gap_eV": 0.07, "growth_for_these_energies": {"favours_the_defect": "most", "chemical_potentials_from_elements_at_0_K_eV": {"Pb": -0.98}, "in_equilibrium_with": ["elemental Te"]}, "opposite_growth": {"chemical_potentials_from_elements_at_0_K_eV": {"Pb": 0.0}, "in_equilibrium_with": ["elemental Pb"], "adds_to_formation_energy_eV": 0.98}}, "ground_state": {"method": "r²SCAN+rVV10", "program": "our DFT code", "energy_above_hull_meV_per_atom": 0, "magnetic_order": "none"}, "notes_on_the_results": {"notes": ["Aligned by the mean electrostatic potential, HSE06's valence-band top lies 0.13 eV below r²SCAN+rVV10's, and its conduction-band bottom 0.01 eV above r²SCAN+rVV10's, whose gap is 1.02 eV with the supercell's settings. These values leave out spin–orbit coupling, which narrows the ground state's gap by 0.93 eV. Unless it is said below, a deep level stays put while those edges move, so its depth changes by that edge's shift.", "The level (+2/−2) takes more than one electron at once (negative U), and there the charge +1 lies 0.51 eV higher, 0 lies 0.16 eV higher by a hydrogen-like estimate and −1 lies 0.08 eV higher by a hydrogen-like estimate.", "At a charge of −2, its 6 nearest Te (at first 3.25 Å away) move by under 0.05 Å on average. At a charge of +2, one Te atom nearby moves 2.7 Å, into the empty site, and then has 2 Te at 2.81 Å.", "At a charge of 0 it or the atoms near it can rearrange, but the best such structure that was found misses being stable by 0.46 eV where it comes nearest: one Te atom nearby moves 1.2 Å towards the site, and then has 1 Te at 2.83 Å and 3 Pb at 3.18 to 3.38 Å, while one other Te atom moves 0.8 Å towards the site.", "At a charge of 0 or above, the vacancy's holes can bond the anions around it in many ways. So further starting structures brought those anions together, or moved one towards the empty site. The most promising new structures, if any, were also relaxed in r²SCAN+rVV10, and count where it finds them clearly lower. A still lower one isn't ruled out. That near the valence-band top, and at so high a charge, (+2/−2) may not lie in the gap at all, given the error of the correction for the cell's size.", "With the Fermi level less than 0.54 eV below the conduction-band bottom its energy is below zero, so it would form until it had pushed the Fermi level back.", "At a charge of +4 and +3, where it isn't stable, the last carriers may be the band's own, which only so small a cell holds near the defect. Only the nearest neighbours are listed, so longer bonds may be left out.", "The remaining notes are on the crystal's structure and ground state.", "The crystal's relaxation moved far from the starting structure.", "The crystal's relaxation began in space group Pnma with 8 atoms in the primitive cell, and ended within 0.03 Å of the higher symmetry of space group Fm-3m."]}, "run_times": {"this_property": ["Our DFT code, r²SCAN single point, 2 runs (2 atoms): 3 s (8×8×8 k-mesh) and 6 s (5×5×5 k-mesh) on 4 vCPUs (Intel Xeon).", "Our DFT code, r²SCAN single point with band energies, 3 runs (2 atoms): from 3 s (5×5×5 k-mesh, bands at 47 k-points) to 6 s (5×5×5 k-mesh, bands at 13 k-points) on 4 vCPUs, summing to 13 s.", "Our DFT code, HSE06 single point with band energies (2 atoms, 6×6×6 k-mesh, bands at 1 k-point): 8 s on 16 vCPUs (AMD EPYC).", "Our DFT code, r²SCAN DFPT Γ-point phonons, permittivity and Born charges with their ground state (2 atoms, 7×7×7 k-mesh, 11×11×11 k-mesh for the density and further k-points of its own for the field's response): 46 s on 4 vCPUs (AMD EPYC).", "Our DFT code, r²SCAN DFPT Γ-point phonons with their ground state (2 atoms, 11×11×11 k-mesh): 12 s on 4 vCPUs (AMD EPYC).", "pydefect, finite-size charge corrections, 28 runs: 2 to 3 s each on 4 vCPUs (AMD EPYC), summing to 61 s.", "Its runs, timed or not, include those on the perfect crystal, and any on an element, but not those behind its hull of competing phases."]}}